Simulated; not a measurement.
{"formula": "LuVO4", "space_group": "I4_1/amd", "property": "relaxed structure and ground state", "method": {"name": "vdW-DF-cx", "program": "VASP 6.6.1", "in_general": "The crystal is relaxed with density functional theory in VASP, a plane-wave PAW code, using vdW-DF-cx, a nonlocal van der Waals functional, with spin. DFT starts from a learned potential's guess (PET-MAD or PET-OMat) where that lies near the starting structure, and from the starting structure too where the guess goes far. A few collinear magnetic orders are tried wherever a moment survives, and the relaxation keeps the starting symmetry unless such an order lowers it. All this is at 0 K, for perfectly ordered crystals, without zero-point energy, spin–orbit coupling or a Hubbard U. VASP gives the energies, forces and stresses, and our own optimiser moves the atoms and the cell, with the stress corrected for the finite cutoff."}, "structure": {"origin_choice": 2, "cell": {"a": 7.022, "c": 6.203}, "sites": [["Lu", "4a", 0, 0.75, 0.125], ["V", "4b", 0, 0.25, 0.375], ["O", "16h", 0, 0.0625, 0.1991]], "relaxed_in": "vdW-DF-cx", "starting_structure": "a measured one from the Crystallography Open Database", "before_relaxation": {"space_group": "I4_1/amd", "origin_choice": 2, "cell": {"a": 7.023, "c": 6.23}, "sites": [["Lu", "4a", 0, 0.75, 0.125], ["V", "4b", 0, 0.25, 0.375], ["O", "16h", 0, 0.0638, 0.2039]]}}, "values": {"volume_Å3_per_atom": 12.75, "density_g_per_cm3": 6.29, "formation_energy_eV_per_atom": -3.085, "band_gap_eV": 2.9, "least_direct_gap_eV": 2.9, "magnetic_order": "none"}, "measured": ["Measured at 298 K: a = 7.023 Å and c = 6.230 Å (Patwe et al., American Mineralogist, 2009; COD 9013518). The relaxed volume is 0.5% smaller. In the measured cell, the relaxed fractional coordinates put every atom within 0.04 Å of its measured place."], "notes_on_the_results": {"notes": ["Relaxed LuVO₄: space group I4_1/amd, 12 atoms in the primitive cell, 12.75 Å³ per atom, 6.29 g/cm³", "Neighbours: Lu has 8 O (4 at 2.24 and 4 at 2.40 Å) [distorted LuO₈ triangular dodecahedron]. V has 4 O at 1.71 Å [VO₄ tetrahedron, angles 101 to 114°]. O has 1 V at 1.71 Å and 2 Lu at 2.24 and 2.40 Å. The shortest Lu–V distance is 3.10 Å, Lu–Lu 3.84 Å and V–V 3.84 Å.", "Formation energy: −3.085 eV per atom, from hcp Lu (space group P6_3/mmc), bcc V (space group Im-3m) and O₂ molecules.", "Magnetism: no moments survive from a start with parallel spins.", "Band gap (vdW-DF-cx): 2.90 eV, direct, at Γ."]}, "run_times": {"this_calculation": ["VASP, vdW-DF-cx single point, 2 runs (12 atoms): 85 s (5×5×5 k-mesh) and 2.3 min (32 k-points, spin-polarised, light settings) on 16 vCPUs (AMD EPYC).", "The learned potential PET-OMat, finite-difference Hessian to precondition DFT's relaxation (12 atoms): 11 s on 4 vCPUs (AMD EPYC).", "VASP, vdW-DF-cx relaxation (12 atoms, 32 k-points, 4 steps): 3.1 min on 16 vCPUs (AMD EPYC).", "VASP, vdW-DF-cx single point with band energies (12 atoms, 4×4×4 k-mesh, bands at 64 k-points): 3.1 min on 16 vCPUs (AMD EPYC).", "Together these used 2.7 vCPU-hours."]}}